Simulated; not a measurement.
{"formula": "Gd3Ga5O12", "space_group": "Ia-3d", "property": "sound speeds, the Debye temperature, and rough estimates of the thermal conductivity", "method": {"name": "Christoffel's equation for sound, starting from the crystal as relaxed in rVV10", "program": "VASP 6.6.1", "run_in": "rVV10", "by_quantity": ["Debye temperature, longitudinal speed of sound, transverse speed of sound: rVV10, from the elastic constants"], "in_general": "The elastic constants, from strained cells in the ground state's own method, give the speeds and the Debye temperature. Cahill's model gives the conductivity of a glass, and Slack's formula a rough one for the crystal, with no scattering calculated and the anharmonicity guessed from Poisson's ratio. In our test on 51 measured crystals, with r²SCAN's elastic constants, Slack's was typically off by a factor of 2.6, either way. The ground state's own program gives the stresses. Our own scripts fit the elastic constants to them, and apply the published formulas."}, "values": {"longitudinal_sound_speed_of_a_polycrystal_in_km/s": 6.13, "shear_sound_speed_of_a_polycrystal_in_km/s": 3.34, "Debye_mean_of_the_sound_speeds_in_km/s": 3.73, "highest_sound_speed_in_any_direction_in_km/s": 6.17, "lowest_sound_speed_in_any_direction_in_km/s": 3.27, "acoustic_impedance_of_a_polycrystal_in_MRayl": 41.7, "Debye_temperature_from_the_elastic_constants_in_K": 480, "least_lattice_thermal_conductivity_at_300_K_by_Cahill's_model_in_W/(m_K)": 1.13, "lattice_thermal_conductivity_at_300_K_by_Slack's_formula_in_W/(m_K)": 2.5}, "structure": {"cell": {"a": 12.553}, "sites": [["Gd", "24c", 0.125, 0, 0.25], ["Ga", "16a", 0, 0, 0], ["Ga", "24d", 0.375, 0, 0.25], ["O", "96h", 0.028, 0.0552, 0.6497]], "relaxed_in": "rVV10", "starting_structure": "a measured one from the Crystallography Open Database"}, "notes_on_the_results": {"notes": ["Sound, from the elastic constants by VASP's rVV10: in a polycrystal 6.13 km/s lengthwise and 3.34 in shear, from a bulk modulus of 154 GPa, a shear modulus of 76.0 GPa and a density of 6.80 g/cm³. Its acoustic impedance is 41.7 MRayl.", "The three waves' speeds in km/s are 6.07, 3.40 and 3.40 along a. Over all directions they range from 3.27 to 6.17.", "Debye temperature: 480 K, from a mean speed of 3.73 km/s, which is over the single crystal's directions and weights the slowest waves most.", "Cahill's model gives 1.13 W/(m K) at 300 K for the conductivity that its lattice would have as a glass, which is roughly the least that it could have.", "Slack's formula gives 2.5 W/(m K) at 300 K, for 80 atoms in the primitive cell and a Grüneisen parameter of 1.70, which is only guessed from Poisson's ratio, 0.29. No scattering of phonons was calculated."]}, "run_times": {"this_calculation": ["The learned potential PET-OMat, finite-difference Hessian to precondition DFT's relaxation, 5 runs (80 atoms): 17 to 29 s each on 4 vCPUs (Intel Xeon), summing to 2.1 min.", "VASP, rVV10 relaxation in a fixed cell for the elastic constants, 5 runs (80 atoms, 3×3×3 k-mesh, spin-polarised): from 70 min (2 steps) to 2.1 h (3 steps) on 32 vCPUs, summing to 9.2 h.", "Together these used 294 vCPU-hours."]}}